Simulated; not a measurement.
{"material": "amorphous Ti₈₈Si₁₂ oxide", "nominal_atomic_percent": {"O": 66.67, "Si": 4.0, "Ti": 29.33}, "how_its_cells_were_made": "The learned potential PET-MAD-S 1.6 cooled 6 melts of about 99 atoms (starting temperature 2900 to 3300 K) at 63 to 72 K/ps, with its pressure corrected to DFT's, to 45% of their starting temperature, and then to 300 K in a few ps. VASP, in r²SCAN+rVV10 without spin, then relaxed each glass's atoms and volume at 0 K. Springs kept the hot anions from pairing. So fast a quench leaves more disorder than a real glass has, and the composition may really crystallise or unmix.", "cell": "Number 1 of 6. One cell's values scatter about the glass's.", "atoms_in_the_cell": {"O": 66, "Si": 4, "Ti": 29}, "structure": {"method": "A learned potential's quench, last relaxed in r²SCAN+rVV10 by our DFT code.", "cubic_cell_side_angstrom": 10.425, "positions_angstrom": {"O": [[7.83, 5.55, 6.52], [1.15, 4.54, 2.85], [4.23, 8.04, 5.25], [3.07, 5.01, 5.02], [0.56, 7.84, 9.42], [3.18, 9.94, 7.37], [3.84, 10.11, 0.54], [9.53, 5.1, 1.11], [2.78, 5.06, 8.43], [2.41, 3.36, 0.13], [0.07, 3.2, 10.1], [5.4, 5.49, 5.48], [9.1, 7.62, 7.25], [8.58, 6.99, 10.07], [3.2, 1.05, 5.62], [10.3, 7.33, 2.44], [1.55, 10.1, 9.79], [10.01, 6.04, 5.01], [9.51, 9.08, 0.68], [4.67, 7.48, 2.65], [9.25, 8.66, 4.62], [0.21, 9.65, 7.35], [4.24, 5.48, 0.37], [0.41, 1.38, 5.35], [8.14, 4.45, 9.29], [5.21, 4.4, 8.38], [7.62, 8.25, 2.05], [9.76, 2.72, 7.44], [5.38, 0.83, 7.08], [5.94, 7.68, 0.15], [1.48, 1.37, 1.28], [2.05, 8.36, 1.32], [0.45, 9.93, 2.91], [7.57, 5.26, 3.97], [4.43, 2.03, 9.46], [8.06, 2.84, 0.67], [4.75, 2.85, 4.47], [6.89, 5.21, 1.2], [6.91, 7.91, 5.02], [7.05, 0.3, 0.91], [8.24, 9.48, 8.96], [5.78, 9.81, 9.36], [9.75, 2.13, 2.65], [10.28, 5.48, 8.29], [9.05, 3.56, 5.16], [6.74, 6.92, 8.29], [3.65, 3.14, 6.87], [4.92, 5.09, 2.93], [1.47, 9.22, 5.18], [1.14, 3.78, 5.6], [8.15, 0.08, 3.28], [1.31, 5.88, 0.24], [4.5, 6.82, 7.45], [3.37, 8.03, 9.45], [5.54, 10.42, 4.53], [2.24, 6.98, 3.8], [7.02, 2.73, 3.19], [9.92, 0.99, 9.53], [1.91, 1.61, 8.13], [7.88, 0.08, 6.27], [5.82, 8.85, 7.12], [4.96, 1.52, 1.95], [1.36, 7.02, 6.75], [3.15, 10.07, 3.23], [7.4, 1.67, 8.67], [2.51, 2.19, 3.53]], "Si": [[10.27, 2.81, 5.92], [8.64, 5.14, 5.16], [8.12, 4.47, 0.53], [2.67, 9.1, 0.02]], "Ti": [[7.4, 9.69, 4.77], [1.95, 8.79, 3.11], [10.19, 7.02, 0.61], [0.89, 1.31, 2.93], [8.5, 6.19, 8.36], [10.34, 8.09, 6.11], [5.17, 8.0, 8.85], [8.0, 1.66, 2.21], [4.21, 5.04, 7.09], [10.1, 9.55, 9.25], [5.45, 6.33, 1.4], [1.35, 6.38, 8.44], [1.27, 1.7, 9.89], [5.21, 0.76, 0.26], [4.3, 1.13, 3.55], [2.96, 3.05, 5.11], [6.3, 6.96, 6.4], [1.27, 5.43, 4.37], [6.99, 0.11, 7.88], [9.25, 8.8, 2.74], [4.48, 9.7, 6.05], [8.92, 2.6, 9.04], [6.07, 4.17, 3.91], [1.53, 0.1, 6.36], [7.47, 8.95, 0.34], [4.11, 6.6, 4.13], [3.77, 1.48, 7.71], [3.86, 4.13, 9.69], [0.92, 4.3, 0.96]]}}, "density": {"method": "The volume that VASP's r²SCAN+rVV10 gave after the learned potential's quench.", "known_error": "It was 4% from the measured density (root mean square) in 45 oxide glasses and dense films.", "g_per_cm3": 3.75}, "thermal_conductivity": {"method": "Calculated by the harmonic theory of Allen and Feldman, in r²SCAN+rVV10 without spin, by our plane-wave PAW DFT code. That relaxed the cell's atoms again at its volume, to 0.003 eV/Å, and found its force constants by perturbation theory, at 500 eV and Γ. They were interpolated to 4×4×4 wavevectors, with the long-ranged forces of the Born charges. A mode's diffusivity sums its couplings to the others by the heat flux, and we gave that sum's delta function a Gaussian's standard deviation of 1.3 meV, which is four spacings of the lower half of the modes. The modes have Bose–Einstein statistics, and the structure is frozen at every temperature. Anharmonicity, the long free paths of sound waves, any electrons' heat and a film's interfaces are left out.", "known_error": "It usually reads low, and it failed its check on films. For about 55 bulk oxide glasses at room temperature, it gave a median 0.8 of the measured value, and 0.65 to 1.1 for eight in ten. About a quarter of those were measured as diffusivities, which we multiplied by our own heat capacities. For 19 oxide and nitride films the median was 0.8 too, but that range was 0.5 to 1.6, and it predicted the changes between one laboratory's films no better than assuming none. In–Zn and In–Ga–Zn oxides read 0.45 to 0.75, and no oxide of Hf or Zr could be checked. Other temperatures are nearly unchecked, and the cold values can be much lower still, as Si₃N₄'s was at 100 K.", "at_300_k_w_per_m_k": 1.16, "along_x_y_and_z_at_300_k_w_per_m_k": [1.14, 1.15, 1.2], "by_temperature_w_per_m_k": {"100 K": 0.508, "150 K": 0.755, "200 K": 0.936, "250 K": 1.07, "300 K": 1.16, "400 K": 1.28, "500 K": 1.35, "600 K": 1.39}}, "dielectric_response": {"method": "Perturbation theory in r²SCAN+rVV10 by our DFT code, on a shifted 2×2×2 mesh, with the ions' part from the harmonic modes at Γ. One soft mode can dominate that part in a cell.", "known_error": "These weren't themselves checked against measurements. In 356 oxide cells both constants were a median 2% above those of a method in VASP, whose static constant erred by about 25% against measured oxides. That one was 1.6 to 1.8 times too high for five of nine films with much La or Zr, and only 0.4 to 0.6 of the four highest measured constants, those of Nb₂O₅, SrTa₂O₆, LaLuO₃ and a bismuth borate.", "electronic_dielectric_constant": 5.18, "static_dielectric_constant": 24.2, "mean_born_charges_e": {"O": -2.55, "Si": 3.98, "Ti": 5.26}}, "run_times": ["r²SCAN+rVV10 relaxation, perturbation theory with a field and Allen–Feldman sums in our DFT code (99 atoms): 463 s on 16 vCPUs (AMD EPYC)."]}